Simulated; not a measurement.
{"formula": "CuS", "space_group": "P6_3mc", "property": "electric field gradients and quadrupole couplings", "method": {"name": "r²SCAN", "program": "dft", "known_error": "In our tests on 74 crystals, 83 quadrupole couplings of various elements lay typically 10% from the measured ones, and within 25% four times in five, though small ones can be far off."}, "notes": ["The gradients are for atoms at rest. Vzz is the tensor's principal value of largest size. A coupling is the size of eQVzz/h, for the isotope's tabulated quadrupole moment Q (Stone, IAEA, INDC(NDS)-0833, 2021)."], "caution": "Some of these results are doubtful; see the notes after them.", "structure": {"cell": {"a": 3.586, "c": 6.185}, "sites": [["Cu", "2b", "1/3", "2/3", 0], ["S", "2b", "1/3", "2/3", 0.3607]], "relaxed_in": "r²SCAN", "starting_structure": "a calculated one from the Alexandria database"}, "values": {"sites": {"Cu": {"Vzz_1e21_V_per_m2": -2.3, "asymmetry": 0.0, "Vzz_axis": "along c (towards a neighbouring S)", "isotope": "63Cu", "quadrupole_coupling_size_MHz": 12.2, "highest_NQR_line_MHz": 6.11}, "S": {"Vzz_1e21_V_per_m2": -2.93, "asymmetry": 0.0, "isotope": "33S", "quadrupole_coupling_size_MHz": 4.91, "highest_NQR_line_MHz": 2.46}}}, "measured": ["Measured on CuS (Cmcm): NQR frequency 14.88 MHz (for Cu, for ⁶³Cu, at the site with the higher frequency, at 4.2 K, by nuclear quadrupole resonance, on a powder)."], "ground_state": {"method": "r²SCAN", "program": "dft", "energy_above_hull_meV_per_atom": 32, "magnetic_order": "none"}, "notes_on_the_results": {"notes": ["By Löwdin's projections, Cu's d orbitals hold 9.57 electrons, and dxy + dx²−y² − (dxz + dyz)/2 − dz² is −0.01, with z along the axis of Vzz. These counts move charge from anions to cations, so they compare only between sites with like neighbours, and to about 0.03 electron. A positive imbalance makes Vzz more positive, but uneven p orbitals, which aren't counted, often outweigh it.", "At S, a coarser mesh of k-points may change the gradient by up to a quarter, or by 0.04 × 10²¹ V/m² where it is small.", "The remaining notes are on the crystal's structure and ground state.", "The crystal lies 32 meV per atom above another structure of this formula, one from our own calculations in space group R-3m.", "Another structure of this formula, a measured one (COD 9009723) in space group P6_3/mmc, lies 24 meV per atom below the crystal."]}, "run_times": {"this_property": ["r²SCAN single point with electric field gradients (4 atoms, 17,298 k-points): 17 s on 16 vCPUs (Intel Xeon).", "r²SCAN single point with electric field gradients (4 atoms, 6,877 k-points): 38 s on 4 vCPUs (Intel Xeon).", "r²SCAN single point (4 atoms, 3,971 k-points): 38 s on 4 vCPUs (Intel Xeon).", "Together these used 9.6 vCPU-minutes."]}}